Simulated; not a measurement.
{"formula": "MgZr4Co5", "space_group": "P4/mmm", "property": "optical response and colour of a metal", "method": {"name": "r²SCAN", "program": "dft", "known_error": "In our tests on 21 metals, its reflectance near 633 nm missed the measured one by 4 percentage points in the median, but by 19 to 28 in copper, TiN and AuAl₂, and in an earlier test by 38 in VN."}, "notes": ["The spectrum is that of independent particles, without local fields or spin–orbit coupling. The free electrons' damping isn't calculated, but taken as 0.1 eV. The transitions between bands are smeared by 0.1 eV, and their lifetimes, which would smooth peaks and dips, are left out.", "A reflectance is a flat surface's at normal incidence, and the colour is that of its mirror reflection in daylight. They and ε are means over polarisations. The film is free-standing and has that mean ε, and the sunlight is AM1.5G. The sphere is far smaller than the wavelength, and a value for a range is a mean over photon energy. The dip is the lowest clear local minimum from 390 to 750 nm, and its place is only rough.", "These are the figures of the magnetic order that is given, and can change much with that order. The plasma energy and colour can be far off if the moments are false. Its magnetic order, with its orbitals, has less symmetry than the structure, and so adds to any difference between polarisations. Domains, or warmth, would average that part out.", "The lowest plasmon is taken as the first energy at which ε₁ rises through zero with an ε₂ under 2, or under 5 if that zero is sharp. The strongest peak of energy loss can lie far higher. Over 8 eV ε₁ often grazes zero, so the plasmon can be many eV wide, and another zero could have counted. Its energy hasn't been tested against measurement.", "The remaining notes are on the crystal's structure and ground state.", "r²SCAN puts the magnetic metals Cr, Fe and Co too low in energy beside many of their compounds, so one that has been made can seem unstable, most of all where that element is among its competing phases.", "r²SCAN can give a metal moments that are too large, or that the real one lacks, and can choose the wrong order."], "caution": "The crystal's structure or ground state is in some doubt; see the notes after the results.", "structure": {"cell": {"a": 3.199, "c": 15.77}, "sites": [["Mg", "1a", 0, 0, 0], ["Zr", "2g", 0, 0, 0.1928], ["Zr", "2g", 0, 0, 0.3979], ["Co", "1d", 0.5, 0.5, 0.5], ["Co", "2h", 0.5, 0.5, 0.1018], ["Co", "2h", 0.5, 0.5, 0.2962]], "relaxed_in": "r²SCAN", "starting_structure": "a calculated one from the Alexandria database"}, "values": {"unscreened_plasma_energy_of_free_electrons_eV": 3.27, "least_unscreened_plasma_energy_over_polarisations_eV": 2.01, "polarisation_of_plasmon_and_onset": "across c", "lowest_plasmon_eV": 15.5, "interband_onset_eV": null, "reflectance_percent": {"450 nm": 50, "550 nm": 49, "633 nm": 48, "650 nm": 48}, "permittivity_at_633_nm": {"ε1": 7.8, "ε2": 18}, "dip_in_reflectance": {"wavelength_nm": 690, "reflectance_percent": 48}, "interband_ε2": {"0.5 eV": 50, "0.75 eV": 40, "1 eV": 21, "1.25 eV": 19, "1.5 eV": 20, "2 eV": 18, "3 eV": 17, "5 eV": 11}, "colour_CIELAB": {"L*": 75, "a*": 0, "b*": -1, "C*": 1}, "sunlight_absorbed_by_an_opaque_piece_percent": 48, "daylight_through_a_10_nm_film_percent": 23, "width_of_hyperbolic_range_eV": 0.0, "absorption_of_a_small_sphere_in_water_um2_per_um3": {"400 to 700 nm": 12, "700 to 1350 nm": 6.1}, "mean_interband_ε2_from_800_to_2500_nm": 28}, "ground_state": {"method": "r²SCAN", "program": "dft", "energy_above_hull_meV_per_atom": 36, "magnetic_order": "ferrimagnetic", "kind_of_order_is_decided_in_this_method": false}, "notes_on_the_results": {"notes": ["The free electrons' plasma energy is 3.27 eV (3.7 across c and 2.0 along c). The plasmon is given for light polarised across c, where the crystal conducts best. That polarisation's ε₁ first rises through zero at 1.06 eV, but with an ε₂ of 16 that is too damped to count as a plasmon. The lowest zero that is sharp, or has little loss, is the plasmon at 15.50 eV.", "For light polarised across c, the ε₂ of the transitions between bands is already over 1 at 0.3 eV, the lowest energy that is looked at, so no onset is given. A clear window, in which it stays under 1 just above the plasmon, is looked for only where the plasmon lies under 5 eV.", "At 633 nm, depending on the polarisation, it reflects 47% across c and 51% along c, a contrast of 4 points.", "The absorption of a small sphere of it in water has no strong, clear peak between 0.5 and 5 eV, but rises to 48 μm² per μm³ by 5 eV. The sphere's plasmon needs ε₁ near −3.5 and a small ε₂.", "From 0.3 eV, the lowest energy that is looked at, to 0.78 eV, ε₁ is negative for one polarisation and positive for another, and that is the widest of several such stretches. But to count as hyperbolic it has to be larger in size than ε₂ in both, and no such range is 0.05 eV wide. Within that stretch it comes nearest at 0.30 eV, where ε is −137 + 130i across c and 33 + 106i along c.", "The remaining notes are on the crystal's structure and ground state.", "The magnetic order is undecided, since the lowest states are too close to rank with confidence.", "In its magnetic order, a distortion shifts atoms by up to 0.01 Å, which is averaged out in the structure that is given."]}, "run_times": {"this_property": ["r²SCAN single point with independent-particle optics (10 atoms, 512 k-points, 128-point k-mesh for the optics, 170 bands, k·p interpolation between the k-points, spin-polarised): 7.0 min on 4 vCPUs (Intel Xeon)."]}}